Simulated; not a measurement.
{"formula": "PbBiO2I", "space_group": "Cmcm", "property": "electric field gradients and quadrupole couplings", "method": {"name": "r²SCAN", "program": "dft", "known_error": "In our tests on 74 crystals, 83 quadrupole couplings of various elements lay typically 10% from the measured ones, and within 25% four times in five, though small ones can be far off."}, "notes": ["The gradients are for atoms at rest. Vzz is the tensor's principal value of largest size. A coupling is the size of eQVzz/h, for the isotope's tabulated quadrupole moment Q (Stone, IAEA, INDC(NDS)-0833, 2021, and for Bi arXiv:2503.19488). The gradients are calculated with harder PAW data than usual, which can change the gradients at elements other than Bi by about a tenth.", "Spin–orbit coupling is left out, which can move the gradients at and beside Pb, Bi and I. In our tests it moved some heavy elements' by next to nothing, and Bi's in Bi₂Se₃ by over half.", "The remaining notes are on the crystal's structure and ground state.", "With spin–orbit coupling a gap in r²SCAN is usually too narrow, so it needn't be nearer the real one than the gap without."], "values": {"sites": {"Pb": {"Vzz_1e21_V_per_m2": -4.73, "asymmetry": 0.6}, "Bi": {"Vzz_1e21_V_per_m2": -28.4, "asymmetry": 0.26, "Vzz_axis": "along b", "isotope": "209Bi", "quadrupole_coupling_size_MHz": 290, "highest_NQR_line_MHz": 48.1}, "O": {"Vzz_1e21_V_per_m2": -3.48, "asymmetry": 0.77, "isotope": "17O", "quadrupole_coupling_size_MHz": 2.16, "highest_NQR_line_MHz": 0.592}, "I": {"Vzz_1e21_V_per_m2": 9.21, "asymmetry": 0.04, "isotope": "127I", "quadrupole_coupling_size_MHz": 153, "highest_NQR_line_MHz": 45.9}}}, "structure": {"cell": {"a": 5.813, "b": 13.719, "c": 5.733}, "sites": [["Pb", "4c", 0, 0.0933, 0.25], ["Bi", "4c", 0, 0.4221, 0.25], ["O", "8e", 0.2665, 0, 0], ["I", "4c", 0, 0.7547, 0.25]], "relaxed_in": "r²SCAN", "starting_structure": "a calculated one from the Alexandria database"}, "ground_state": {"method": "r²SCAN", "program": "dft", "energy_above_hull_meV_per_atom": 0, "magnetic_order": "none"}, "notes_on_the_results": {"notes": ["By Löwdin's projections, Bi's p orbital along the axis of Vzz holds 0.70 electrons, and the two across it 0.54 each on average. These counts move charge from anions to cations, so they compare only between sites with like neighbours, and to about 0.03 electron. In our tests an imbalance of under 0.2 electron followed the gradient poorly.", "The remaining notes are on the crystal's structure and ground state.", "Without spin–orbit coupling, a wide gap in r²SCAN of an oxide of Bi is typically within about 10% of the measured edge of absorption."]}, "run_times": {"this_property": ["r²SCAN single point with electric field gradients (10 atoms, 200 k-points, 800 eV cutoff): 48 s on 4 vCPUs (Intel Xeon).", "r²SCAN single point (10 atoms, 200 k-points): 30 s on 4 vCPUs (Intel Xeon).", "Together these used 5.2 vCPU-minutes."]}}